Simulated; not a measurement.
{"formula": "Cs3Mo4O4(PO4)3", "space_group": "P1", "property": "Bader charges", "method": {"name": "r²SCAN+U (U = 2.7 eV on Mo), with Bader's analysis of the density", "program": "our DFT code", "known_error": "In our tests on over 100 crystals, our DFT code's and VASP's mean charges of an element differed by 0.01 e in the median, and by about 0.3 e at most, in perchlorates, where our DFT code's match a calculation with all the electrons."}, "notes": ["Sites are numbered by element in the order of the structure's list, and are given only where an element's atoms differ by 0.05 e or more.", "A Bader charge is not an oxidation state: in a salt it's usually smaller, and in an alloy it also counts how the atoms share the space.", "Our own script averages the atoms' charges, and gives any maximum of the density on a bond between two like atoms of a non-metal or metalloid to those atoms.", "The remaining notes are on the crystal's structure and ground state.", "In r²SCAN+U, our DFT code puts Mo₂O₃, of which our lists have no measured sample, 0.2 eV per Mo below a mixture of Mo and MoO₂, with the metal at its fitted energy. VASP, whose U acts on other orbitals, puts it 0.1 eV above. So the energy of a reaction in which trivalent Mo changes its valence is unsure by a few tenths of an eV per Mo, which can bear on the energy above the hull.", "The gap in r²SCAN+U may be too narrow, but a U on Mo or W can also open a gap in a crystal that is really a metal.", "r²SCAN+U can choose the wrong magnetic order, or give one to a crystal that really has none.", "With a U, an order of the d orbitals can distort a crystal far more than it really does."], "caution": "The crystal's structure or ground state is in some doubt; see the notes after the results.", "structure": {"cell": {"a": 7.985, "b": 8.007, "c": 8.03, "alpha": 90.59, "beta": 91.02, "gamma": 91.09}, "sites": [["Cs", "1a", 0, 0, 0], ["Cs", "1a", 0.0137, 0.496, 0.4864], ["Cs", "1a", 0.5034, 0.9932, 0.4925], ["Mo", "1a", 0.371, 0.6316, 0.8709], ["Mo", "1a", 0.3743, 0.3668, 0.1326], ["Mo", "1a", 0.6385, 0.3639, 0.8665], ["Mo", "1a", 0.6432, 0.6349, 0.1415], ["P", "1a", 0.0066, 0.497, 0.9975], ["P", "1a", 0.5067, 0.9979, 0.0012], ["P", "1a", 0.5089, 0.498, 0.5038], ["O", "1a", 0.1074, 0.3793, 0.1092], ["O", "1a", 0.1162, 0.6027, 0.877], ["O", "1a", 0.3826, 0.6283, 0.1232], ["O", "1a", 0.3868, 0.0998, 0.1078], ["O", "1a", 0.3892, 0.3792, 0.8686], ["O", "1a", 0.3943, 0.6106, 0.6074], ["O", "1a", 0.3935, 0.884, 0.8834], ["O", "1a", 0.3948, 0.381, 0.3962], ["O", "1a", 0.6168, 0.1015, 0.8823], ["O", "1a", 0.6204, 0.3808, 0.6118], ["O", "1a", 0.6201, 0.6206, 0.8806], ["O", "1a", 0.6247, 0.9008, 0.1169], ["O", "1a", 0.6295, 0.6108, 0.4062], ["O", "1a", 0.6372, 0.3738, 0.1117], ["O", "1a", 0.8951, 0.3833, 0.8803], ["O", "1a", 0.9107, 0.6186, 0.1071]], "relaxed_in": "r²SCAN+U (U = 2.7 eV on Mo)", "starting_structure": "a calculated one from the Open Quantum Materials Database"}, "values": {"mean_charges_e": {"Cs": 0.92, "Mo": 2.17, "P": 3.86, "O": -1.44}, "charges_of_unlike_sites_e": {"Mo1": 2.36, "Mo2": 1.98, "Mo3": 2.35, "Mo4": 1.98, "O1": -1.54, "O2": -1.5, "O3": -1.2, "O4": -1.54, "O5": -1.18, "O6": -1.53, "O7": -1.49, "O8": -1.54, "O9": -1.52, "O10": -1.5, "O11": -1.18, "O12": -1.54, "O13": -1.55, "O14": -1.19, "O15": -1.5, "O16": -1.55}, "mean_basin_volumes_Å3": {"Cs": 38.4, "Mo": 12.0, "P": 2.9, "O": 16.2}}, "ground_state": {"method": "r²SCAN+U", "program": "our DFT code", "energy_above_hull_meV_per_atom": 21, "magnetic_order": "ferrimagnetic"}, "notes_on_the_results": {"notes": ["The basins leave out 16% of the cell, where the density is under 0.001 electrons per bohr³.", "The remaining notes are on the crystal's structure and ground state.", "The crystal's relaxation began in space group P-43m with 26 atoms in the primitive cell, and didn't keep that symmetry.", "Against the structure on which the magnetic orders were first compared, the lowest one's relaxation shifts atoms by up to 0.08 Å.", "A U works against bonds between atoms of Mo or W, and favours moments in their place. In this crystal, atoms of Mo or W have moments, and their polyhedra share edges or faces. Not all such neighbours really bond. But if these do, their moments, their couplings and the gap may be false, and a form with shorter bonds may be more stable. An oxide may also seem much more stable than it is: of 36 with such moments, the U lowered the energy above the hull in 28, and by over 100 meV per atom in 11."]}, "run_times": {"this_property": ["Our DFT code, r²SCAN+U single point with Bader charges (26 atoms, 90 k-points, spin-polarised): 2.6 min on 16 vCPUs (Intel Xeon)."]}}